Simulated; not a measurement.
{"formula": "CuAsO4", "space_group": "C2/m", "property": "infrared spectrum", "method": {"name": "r²SCAN+rVV10, from the harmonic vibrations at Γ and the Born charges, with the response to a field in r²SCAN", "program": "dft", "known_error": "In our tests of r²SCAN on 200 measured infrared and Raman lines of 41 crystals, half of the frequencies were within 1.6% and nine in ten within 7%, soft ones worst, but no intensity was compared with a measurement."}, "notes": ["By symmetry, the optical modes are 4Ag + 2Bg, seen in Raman spectra alone; and 3Au + 6Bu, seen in infrared spectra alone.", "Only a few kinds of bond are examined in naming a mode's motion, so it may also stretch others.", "The lines are at their harmonic, transverse frequencies. Stability away from Γ wasn't calculated. Intensities are areas, averaged over directions and for a mole of the formula as it's written. A relative one has the largest as 100, and is null where symmetry forbids the line. Brackets give the direction of the field that is absorbed. Only the main shares of the kinetic energy are given.", "The remaining notes are on the crystal's structure and ground state.", "In our tests on oxides and fluorides of Cu or Ag that is beyond divalent, the gap in r²SCAN+rVV10 was typically 45 to 65% narrower than HSE06's, which may itself be too wide."], "caution": "The crystal's structure or ground state is in some doubt; see the notes after the results.", "structure": {"cell": {"a": 9.242, "b": 2.711, "c": 5.917, "beta": 122.2}, "sites": [["Cu", "2a", 0, 0, 0], ["As", "2d", 0, 0.5, 0.5], ["O", "4i", 0.1514, 0, 0.586], ["O", "4i", 0.4394, 0, 0.1384]], "relaxed_in": "r²SCAN+rVV10", "starting_structure": "a calculated one from the Alexandria database"}, "values": {"infrared_active_lines": 9, "strongest_line_cm-1": 531, "its_intensity_km_per_mol": 1655, "total_intensity_km_per_mol": 3923, "highest_polar_longitudinal_frequency_cm-1": 753, "lines": [{"frequency_cm-1": 144, "symmetry": "Bu (⊥ b)", "relative_intensity": 1, "raman_active": false, "kinetic_energy": "Cu 56%, As 28%, O 16%"}, {"frequency_cm-1": 189, "symmetry": "Au (∥ b)", "relative_intensity": 0, "raman_active": false, "kinetic_energy": "Cu 43%, As 38%, O 18%"}, {"frequency_cm-1": 211, "symmetry": "Ag", "relative_intensity": null, "raman_active": true, "kinetic_energy": "O 100%"}, {"frequency_cm-1": 279, "symmetry": "Bu (⊥ b)", "relative_intensity": 1, "raman_active": false, "kinetic_energy": "Cu 43%, O 28%, As 28%"}, {"frequency_cm-1": 343, "symmetry": "Bu (⊥ b)", "relative_intensity": 78, "raman_active": false, "kinetic_energy": "O 62%, As 36%"}, {"frequency_cm-1": 416, "symmetry": "Ag", "relative_intensity": null, "raman_active": true, "kinetic_energy": "O 100%"}, {"frequency_cm-1": 437, "symmetry": "Bu (⊥ b)", "relative_intensity": 2, "raman_active": false, "kinetic_energy": "O 82%, Cu 16%"}, {"frequency_cm-1": 463, "symmetry": "Bg", "relative_intensity": null, "raman_active": true, "kinetic_energy": "O 100%", "motion": "stretches As–O"}, {"frequency_cm-1": 531, "symmetry": "Au (∥ b)", "relative_intensity": 100, "raman_active": false, "kinetic_energy": "O 73%, As 25%", "motion": "stretches As–O"}, {"frequency_cm-1": 575, "symmetry": "Bg", "relative_intensity": null, "raman_active": true, "kinetic_energy": "O 100%", "motion": "stretches Cu–O"}, {"frequency_cm-1": 663, "symmetry": "Bu (⊥ b)", "relative_intensity": 15, "raman_active": false, "kinetic_energy": "O 69%, As 31%", "motion": "stretches As–O"}, {"frequency_cm-1": 671, "symmetry": "Ag", "relative_intensity": null, "raman_active": true, "kinetic_energy": "O 100%", "motion": "stretches As–O and Cu–O"}, {"frequency_cm-1": 713, "symmetry": "Au (∥ b)", "relative_intensity": 22, "raman_active": false, "kinetic_energy": "O 77%, Cu 23%", "motion": "stretches Cu–O"}, {"frequency_cm-1": 721, "symmetry": "Bu (⊥ b)", "relative_intensity": 16, "raman_active": false, "kinetic_energy": "O 79%, Cu 21%", "motion": "stretches Cu–O"}, {"frequency_cm-1": 744, "symmetry": "Ag", "relative_intensity": null, "raman_active": true, "kinetic_energy": "O 100%", "motion": "stretches As–O"}]}, "ground_state": {"method": "r²SCAN+rVV10", "program": "dft", "energy_above_hull_meV_per_atom": 95, "magnetic_order": "none"}, "notes_on_the_results": {"notes": ["The Born charges, as means over directions and each element's atoms, are 2.25 for Cu, 4.59 for As and −1.71 for O. A line's dipole needn't follow from the mean Born charges, since their principal values run from 1.11 to 4.22 for Cu, from 1.95 to 6.62 for As and from −2.75 to −0.43 for O.", "The remaining notes are on the crystal's structure and ground state.", "Another structure of this formula, one built by analogy with a form of AuAsO₄, in space group C2/c, lies 16 meV per atom below the crystal."]}, "run_times": {"this_property": ["r²SCAN+rVV10 finite-difference Γ-point phonons with their ground state (6 atoms, 400 k-points): 23 s on 16 vCPUs (Intel Xeon).", "r²SCAN DFPT permittivity and Born charges with their ground state (6 atoms, 400 k-points, further k-points of its own for the field's response): 12 s on 16 vCPUs (AMD EPYC).", "Together these used 9.3 vCPU-minutes."]}}